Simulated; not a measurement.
{"series": "Responses to fields and strains: ZrO2 with n La on cation sites and n Ta on cation sites, in a cell of 32 formula units, stress-free", "what_changes": "the number n", "about": "These values are gathered from the members' own records, and the series may have further members that aren't given here. A pair of members is compared in the methods that have both. The methods disagree on it if two put it in opposite orders, each by more than any stated margin, and it's otherwise too close to tell if one is within that margin. Signs are counted likewise. A percentage is null where the mean size is within the margin. Agreement between methods doesn't show that they're right.", "quantities": [{"quantity": "the polar phase's mean static permittivity", "methods_and_checks": ["DFT, for one domain at 0 K, from structures that the learned potential PET-MAD proposed. Each functional has its own relaxations. Against measurements, the static permittivity of stress-free cells in r²SCAN+rVV10 had errors of −31 to +145% (8 values) in HfO2 and its alloys and −11 to +27% (6 values) in ZrO2 and its alloys."], "members": [{"member": "n = 0 (Zr32O64)", "r²SCAN+rVV10": 25.0, "r²SCAN": 25.8, "PBEsol": 26.4, "LDA": 24.5, "HSE06": 24.8}, {"member": "n = 1 (Zr30LaTaO64)", "r²SCAN+rVV10": 26.0, "r²SCAN": 26.9, "PBEsol": 27.3, "LDA": 25.4, "HSE06": 25.8}, {"member": "n = 2 (Zr28La2Ta2O64)", "r²SCAN+rVV10": 26.9, "r²SCAN": 28.0, "PBEsol": 28.3, "LDA": 26.3, "HSE06": 26.9}, {"member": "n = 4 (Zr24La4Ta4O64)", "note": "In r²SCAN+rVV10, r²SCAN and PBEsol the polar cell lies 37 to 45% of the way from the pure phase to the tetragonal phase, so its piezoelectric constants can be far from an undistorted one's.", "r²SCAN+rVV10": 37.9, "r²SCAN": 38.1, "PBEsol": 39.4, "LDA": 32.5}], "agreement": {"margin": 0.3, "all methods": {"on_each_member's_sign": {"agree": 4, "disagree": 0}, "on_each_pair's_order": {"agree": 6, "disagree": 0}}, "r²SCAN against r²SCAN+rVV10": {"on_each_member's_sign": {"agree": 4, "disagree": 0}, "on_each_pair's_order": {"agree": 6, "disagree": 0}, "mean_difference": 0.75, "mean_absolute_difference_as_percent_of_the_mean_size": 2.6, "mean_absolute_difference_in_changes_between_members_as_percent_of_their_mean_size": 7.1}, "PBEsol against r²SCAN+rVV10": {"on_each_member's_sign": {"agree": 4, "disagree": 0}, "on_each_pair's_order": {"agree": 6, "disagree": 0}, "mean_difference": 1.4, "mean_absolute_difference_as_percent_of_the_mean_size": 4.8, "mean_absolute_difference_in_changes_between_members_as_percent_of_their_mean_size": 1.5}, "LDA against r²SCAN+rVV10": {"on_each_member's_sign": {"agree": 4, "disagree": 0}, "on_each_pair's_order": {"agree": 6, "disagree": 0}, "mean_difference": -1.77, "mean_absolute_difference_as_percent_of_the_mean_size": 6.1, "mean_absolute_difference_in_changes_between_members_as_percent_of_their_mean_size": 37.1}, "HSE06 against r²SCAN+rVV10": {"on_each_member's_sign": {"agree": 3, "disagree": 0}, "on_each_pair's_order": {"agree": 3, "disagree": 0}, "mean_difference": -0.133, "mean_absolute_difference_as_percent_of_the_mean_size": 0.5, "mean_absolute_difference_in_changes_between_members_as_percent_of_their_mean_size": 10.5}}}, {"quantity": "the polar phase's e33, in C/m²", "methods_and_checks": ["DFT, for one domain at 0 K, from structures that the learned potential PET-MAD proposed. Each functional has its own relaxations. Signs are for an axis along the polarisation, as counted from the fluorite structure. This quantity wasn't checked against measurements in HfO2 or ZrO2."], "members": [{"member": "n = 0 (Zr32O64)", "r²SCAN+rVV10": -1.66, "r²SCAN": -1.48, "PBEsol": -1.56, "LDA": -1.78, "HSE06": -1.41}, {"member": "n = 1 (Zr30LaTaO64)", "r²SCAN+rVV10": -1.82, "r²SCAN": -1.63, "PBEsol": -1.69, "LDA": -1.93, "HSE06": -1.54}, {"member": "n = 2 (Zr28La2Ta2O64)", "r²SCAN+rVV10": -1.92, "r²SCAN": -1.72, "PBEsol": -1.76, "LDA": -2.0, "HSE06": -1.59}, {"member": "n = 4 (Zr24La4Ta4O64)", "note": "In r²SCAN+rVV10, r²SCAN and PBEsol the polar cell lies 37 to 45% of the way from the pure phase to the tetragonal phase, so its piezoelectric constants can be far from an undistorted one's.", "r²SCAN+rVV10": -2.43, "r²SCAN": -0.93, "PBEsol": -2.68, "LDA": -1.6}], "agreement": {"margin": 0.015, "all methods": {"on_each_member's_sign": {"agree": 4, "disagree": 0}, "on_each_pair's_order": {"agree": 3, "disagree": 3}}, "r²SCAN against r²SCAN+rVV10": {"on_each_member's_sign": {"agree": 4, "disagree": 0}, "on_each_pair's_order": {"agree": 3, "disagree": 3}, "mean_difference": 0.518, "mean_absolute_difference_as_percent_of_the_mean_size": 26.4, "mean_absolute_difference_in_changes_between_members_as_percent_of_their_mean_size": 164.7}, "PBEsol against r²SCAN+rVV10": {"on_each_member's_sign": {"agree": 4, "disagree": 0}, "on_each_pair's_order": {"agree": 6, "disagree": 0}, "mean_difference": 0.035, "mean_absolute_difference_as_percent_of_the_mean_size": 8.2, "mean_absolute_difference_in_changes_between_members_as_percent_of_their_mean_size": 52.3}, "LDA against r²SCAN+rVV10": {"on_each_member's_sign": {"agree": 4, "disagree": 0}, "on_each_pair's_order": {"agree": 3, "disagree": 3}, "mean_difference": 0.13, "mean_absolute_difference_as_percent_of_the_mean_size": 14.6, "mean_absolute_difference_in_changes_between_members_as_percent_of_their_mean_size": 119.5}, "HSE06 against r²SCAN+rVV10": {"on_each_member's_sign": {"agree": 3, "disagree": 0}, "on_each_pair's_order": {"agree": 3, "disagree": 0}, "mean_difference": 0.287, "mean_absolute_difference_as_percent_of_the_mean_size": 15.9, "mean_absolute_difference_in_changes_between_members_as_percent_of_their_mean_size": 30.8}}}, {"quantity": "the polar phase's d33 with its plane clamped, in pm/V", "methods_and_checks": ["DFT, for one domain at 0 K, from structures that the learned potential PET-MAD proposed. Each functional has its own relaxations. Signs are for an axis along the polarisation, as counted from the fluorite structure. This quantity wasn't checked against measurements in HfO2 or ZrO2."], "members": [{"member": "n = 0 (Zr32O64)", "r²SCAN+rVV10": -4.43, "r²SCAN": -3.9, "PBEsol": -4.29, "LDA": -4.76, "HSE06": -3.56}, {"member": "n = 1 (Zr30LaTaO64)", "r²SCAN+rVV10": -5.08, "r²SCAN": -4.46, "PBEsol": -4.83, "LDA": -5.4, "HSE06": -4.02}, {"member": "n = 2 (Zr28La2Ta2O64)", "r²SCAN+rVV10": -5.57, "r²SCAN": -4.89, "PBEsol": -5.19, "LDA": -5.8, "HSE06": -4.3}, {"member": "n = 4 (Zr24La4Ta4O64)", "note": "In r²SCAN+rVV10, r²SCAN and PBEsol the polar cell lies 37 to 45% of the way from the pure phase to the tetragonal phase, so its piezoelectric constants can be far from an undistorted one's. The polar phase's softest strain has a modulus of 9 GPa in r²SCAN+rVV10, 10 GPa in r²SCAN, 12 GPa in PBEsol and 53 GPa in LDA, so the constants d that involve it are uncertain.", "r²SCAN+rVV10": -24.62, "r²SCAN": -9.56, "PBEsol": -23.98, "LDA": -4.49}], "agreement": {"margin": 0.05, "all methods": {"on_each_member's_sign": {"agree": 4, "disagree": 0}, "on_each_pair's_order": {"agree": 3, "disagree": 3}}, "r²SCAN against r²SCAN+rVV10": {"on_each_member's_sign": {"agree": 4, "disagree": 0}, "on_each_pair's_order": {"agree": 6, "disagree": 0}, "mean_difference": 4.22, "mean_absolute_difference_as_percent_of_the_mean_size": 42.5, "mean_absolute_difference_in_changes_between_members_as_percent_of_their_mean_size": 71.5}, "PBEsol against r²SCAN+rVV10": {"on_each_member's_sign": {"agree": 4, "disagree": 0}, "on_each_pair's_order": {"agree": 6, "disagree": 0}, "mean_difference": 0.353, "mean_absolute_difference_as_percent_of_the_mean_size": 3.6, "mean_absolute_difference_in_changes_between_members_as_percent_of_their_mean_size": 2.7}, "LDA against r²SCAN+rVV10": {"on_each_member's_sign": {"agree": 4, "disagree": 0}, "on_each_pair's_order": {"agree": 3, "disagree": 3}, "mean_difference": 4.81, "mean_absolute_difference_as_percent_of_the_mean_size": 52.9, "mean_absolute_difference_in_changes_between_members_as_percent_of_their_mean_size": 100.7}, "HSE06 against r²SCAN+rVV10": {"on_each_member's_sign": {"agree": 3, "disagree": 0}, "on_each_pair's_order": {"agree": 3, "disagree": 0}, "mean_difference": 1.07, "mean_absolute_difference_as_percent_of_the_mean_size": 21.2, "mean_absolute_difference_in_changes_between_members_as_percent_of_their_mean_size": 35.1}}}, {"quantity": "the tetragonal phase's mean static permittivity", "methods_and_checks": ["DFT, for one domain at 0 K, from structures that the learned potential PET-MAD proposed. Each functional has its own relaxations. Against measurements, the static permittivity of stress-free cells in r²SCAN+rVV10 had errors of −31 to +145% (8 values) in HfO2 and its alloys and −11 to +27% (6 values) in ZrO2 and its alloys."], "members": [{"member": "n = 0 (Zr32O64)", "r²SCAN+rVV10": 48.7, "r²SCAN": 56.8, "PBEsol": 51.5, "LDA": 40.2, "HSE06": 52.3}, {"member": "n = 1 (Zr30LaTaO64)", "r²SCAN+rVV10": 56.6, "r²SCAN": 64.1, "PBEsol": 61.9, "LDA": 43.5, "HSE06": 60.7}, {"member": "n = 2 (Zr28La2Ta2O64)", "r²SCAN+rVV10": 47.9, "r²SCAN": 65.9, "PBEsol": 49.8, "LDA": 45.2, "HSE06": 49.6}, {"member": "n = 4 (Zr24La4Ta4O64)", "note": "In every method the tetragonal cell has distorted with the cell's own period, and only 38 to 79% of the Hf and Zr that could have eight bonds keep them. That can halve its permittivity.", "r²SCAN+rVV10": 39.7, "r²SCAN": 44.9, "PBEsol": 42.9, "LDA": 35.0, "HSE06": 32.1}], "agreement": {"margin": 0.5, "all methods": {"on_each_member's_sign": {"agree": 4, "disagree": 0}, "on_each_pair's_order": {"agree": 4, "disagree": 2}}, "r²SCAN against r²SCAN+rVV10": {"on_each_member's_sign": {"agree": 4, "disagree": 0}, "on_each_pair's_order": {"agree": 4, "disagree": 2}, "mean_difference": 9.7, "mean_absolute_difference_as_percent_of_the_mean_size": 20.1, "mean_absolute_difference_in_changes_between_members_as_percent_of_their_mean_size": 75.7}, "PBEsol against r²SCAN+rVV10": {"on_each_member's_sign": {"agree": 4, "disagree": 0}, "on_each_pair's_order": {"agree": 6, "disagree": 0}, "mean_difference": 3.3, "mean_absolute_difference_as_percent_of_the_mean_size": 6.8, "mean_absolute_difference_in_changes_between_members_as_percent_of_their_mean_size": 20.6}, "LDA against r²SCAN+rVV10": {"on_each_member's_sign": {"agree": 4, "disagree": 0}, "on_each_pair's_order": {"agree": 4, "disagree": 2}, "mean_difference": -7.25, "mean_absolute_difference_as_percent_of_the_mean_size": 15.0, "mean_absolute_difference_in_changes_between_members_as_percent_of_their_mean_size": 68.0}, "HSE06 against r²SCAN+rVV10": {"on_each_member's_sign": {"agree": 4, "disagree": 0}, "on_each_pair's_order": {"agree": 6, "disagree": 0}, "mean_difference": 0.45, "mean_absolute_difference_as_percent_of_the_mean_size": 8.8, "mean_absolute_difference_in_changes_between_members_as_percent_of_their_mean_size": 71.8}}}, {"quantity": "the monoclinic phase's mean static permittivity", "methods_and_checks": ["DFT, for one domain at 0 K, from structures that the learned potential PET-MAD proposed. Each functional has its own relaxations. Against measurements, the static permittivity of stress-free cells in r²SCAN+rVV10 had errors of −31 to +145% (8 values) in HfO2 and its alloys and −11 to +27% (6 values) in ZrO2 and its alloys."], "members": [{"member": "n = 0 (Zr32O64)", "r²SCAN+rVV10": 19.8, "r²SCAN": 20.1, "PBEsol": 20.6, "LDA": 19.5, "HSE06": 19.2}, {"member": "n = 1 (Zr30LaTaO64)", "r²SCAN+rVV10": 20.5, "r²SCAN": 20.9, "PBEsol": 21.3, "LDA": 20.1, "HSE06": 20.0}, {"member": "n = 2 (Zr28La2Ta2O64)", "r²SCAN+rVV10": 21.3, "r²SCAN": 21.9, "PBEsol": 22.1, "LDA": 20.7, "HSE06": 21.0}, {"member": "n = 4 (Zr24La4Ta4O64)", "r²SCAN+rVV10": 22.6, "r²SCAN": 23.2, "PBEsol": 23.3, "LDA": 21.8, "HSE06": 23.8}], "agreement": {"margin": 0.2, "all methods": {"on_each_member's_sign": {"agree": 4, "disagree": 0}, "on_each_pair's_order": {"agree": 6, "disagree": 0}}, "r²SCAN against r²SCAN+rVV10": {"on_each_member's_sign": {"agree": 4, "disagree": 0}, "on_each_pair's_order": {"agree": 6, "disagree": 0}, "mean_difference": 0.475, "mean_absolute_difference_as_percent_of_the_mean_size": 2.3, "mean_absolute_difference_in_changes_between_members_as_percent_of_their_mean_size": 12.0}, "PBEsol against r²SCAN+rVV10": {"on_each_member's_sign": {"agree": 4, "disagree": 0}, "on_each_pair's_order": {"agree": 6, "disagree": 0}, "mean_difference": 0.775, "mean_absolute_difference_as_percent_of_the_mean_size": 3.7, "mean_absolute_difference_in_changes_between_members_as_percent_of_their_mean_size": 3.3}, "LDA against r²SCAN+rVV10": {"on_each_member's_sign": {"agree": 4, "disagree": 0}, "on_each_pair's_order": {"agree": 6, "disagree": 0}, "mean_difference": -0.525, "mean_absolute_difference_as_percent_of_the_mean_size": 2.5, "mean_absolute_difference_in_changes_between_members_as_percent_of_their_mean_size": 18.5}, "HSE06 against r²SCAN+rVV10": {"on_each_member's_sign": {"agree": 4, "disagree": 0}, "on_each_pair's_order": {"agree": 6, "disagree": 0}, "mean_difference": -0.05, "mean_absolute_difference_as_percent_of_the_mean_size": 3.1, "mean_absolute_difference_in_changes_between_members_as_percent_of_their_mean_size": 60.9}}}]}